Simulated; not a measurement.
{"formula": "MgCo6P4", "space_group": "P-6m2", "property": "electron–phonon coupling and superconductivity", "method": {"name": "An attempt at harmonic phonons and their coupling to the electrons by linear response in r²SCAN, without spin–orbit coupling, and then at the isotropic Eliashberg equations, with an assumed μ* of 0.13, the conventional value (arXiv:cond-mat/9604124), which we take at the phonons' root mean square energy", "program": "dft", "known_error": "In our tests on 39 superconductors it gave 0.3 to 5.5 times the measured transition temperature, and typically 1.3 times, on 20 its λ was typically 1.5 times the value inferred from experiment, and a few metals that hardly superconduct, or don't, got transitions of up to 12 K."}, "notes": ["Spin fluctuations are left out, and if they are strong here they would lower the transition, or remove it."], "caution": "Some of these results are doubtful; see the notes after them.", "values": {"electron_phonon_coupling_lambda": null, "superconducting_temperature_K": null}, "structure": {"cell": {"a": 6.501, "c": 3.355}, "sites": [["Mg", "1a", 0, 0, 0], ["Co", "3j", 0.5353, 0.4647, 0], ["Co", "3k", 0.1995, 0.8005, 0.5], ["P", "1c", "1/3", "2/3", 0], ["P", "3k", 0.8148, 0.1852, 0.5]], "relaxed_in": "r²SCAN", "starting_structure": "a measured one from the Crystallography Open Database"}, "ground_state": {"method": "r²SCAN", "program": "dft", "energy_above_hull_meV_per_atom": 0, "magnetic_order": "ferromagnetic", "kind_of_order_is_decided_in_this_method": false}, "notes_on_the_results": {"notes": ["No value is given. The ground state has moments, which a run in PBEsol didn't keep, and this calculation is of the crystal without them.", "The run's numbers follow all the same. They may be far off.", "The DFT code relaxed the crystal again in r²SCAN, where its volume is 0.5% smaller. Linear response gave its harmonic phonons and their coupling to the electrons, on a mesh that stands for a supercell 13 Å wide. The electrons' smearing of 0.4 eV, with which the phonons were calculated, can hide a weak charge-density wave. For the sums over the Fermi surface, the phonons and their coupling were interpolated onto a much denser mesh.", "Coupling: λ = 0.36, with 0.65 states per eV per atom at r²SCAN's Fermi level. The density of states is averaged over much less than 0.1 eV, and a mean over that range differs from it. The phonons that couple have a logarithmic mean of 26.4 meV and a root mean square of 30.1 meV, so λ⟨ω²⟩ = 326 meV². That product goes inversely as the mass of the atoms that move, so it weighs light atoms most, and compares the strength of scattering only between crystals of like masses. The highest phonon is 57.6 meV.", "Phonons under 26.5 meV give half of λ. By wavevector, the 44% of the zone that couples most strongly gives half. The three lowest of the 33 branches give 14%. By the atoms that move, Mg gives 0.03, Co gives 0.25 and P gives 0.08.", "Transition: the isotropic Eliashberg equations give 0.20 K with an assumed repulsion of μ* = 0.13 at the phonons' root mean square energy, 0.60 K with 0.10 and none down to 0.1 K with 0.16. McMillan's formula gives 0.22 K, and Allen and Dynes's 0.23 K.", "The anisotropic equations, which let the gap vary over the Fermi surface as it can in a clean crystal, and follow the density of states away from the Fermi level, give 0.25 K. At a quarter of that temperature, the middle 90% of the states at the Fermi level have gaps of 0.027 to 0.048 meV, a spread of 57% of their mean. With a transition under 1 K, that spread is unsure, and isn't among the values.", "The coupling makes the electrons 1 + λ = 1.36 times as heavy, and with that their heat capacity over the temperature is γ = 22.91 mJ/(mol K²) per formula unit. The bands alone give a plasma energy of E = 2.6 eV and a Fermi speed of v = 0.21 × 10⁶ m/s, in the mean over directions. Without defects, the London penetration depth is then ħc√(1 + λ)/E = 90 nm. Mitrović's fit gives a superconducting gap of Δ = 0.0301 meV for the isotropic transition, and so a coherence length of ħv/(πΔ(1 + λ)) = 1060 nm.", "With an eighth of the points on the mesh for the Fermi surface, λ comes out within 1%, and the transition within 0.1 K. The full mesh's density of states is within 3% of the converged one. The phonons' own mesh wasn't refined.", "The remaining notes are on the crystal's structure and ground state.", "The magnetic order is undecided, since the lowest states are too close to rank with confidence. DFT often gives a metal weak moments that the real one lacks, so this one's may not be real."]}, "run_times": {"this_property": ["r²SCAN single point, 2 runs (11 atoms): 7 s (112 k-points) and 21 s (960 k-points) on 4 vCPUs.", "r²SCAN relaxation (11 atoms, 396 k-points, 6 steps): 12 s on 16 vCPUs (AMD EPYC).", "r²SCAN DFPT electron–phonon coupling with its ground state, Boltzmann resistivity and Eliashberg equations (11 atoms, 432 k-points, 16-point q-mesh, 5,488-point fine k- and q-mesh): 12 min on 60 vCPUs (Intel Xeon).", "Together these used 12 vCPU-hours."]}}